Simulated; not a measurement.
{"material": "amorphous Si₅₂Ge₃₄Al₁₄ oxide", "nominal_atomic_percent": {"Al": 4.78, "Ge": 11.6, "O": 65.87, "Si": 17.75}, "how_its_cells_were_made": "The learned potential PET-MAD-S 1.6 cooled 6 melts of about 100 atoms (starting temperature 3900 to 4400 K) at 86 to 96 K/ps, with its pressure corrected to DFT's, to 45% of their starting temperature, and then to 300 K in a few ps. VASP, in r²SCAN+rVV10 without spin, then relaxed each glass's atoms and volume at 0 K. Springs kept the hot anions from pairing. So fast a quench leaves more disorder than a real glass has, and the composition may really crystallise or unmix.", "cell": "Number 5 of 6. One cell's values scatter about the glass's.", "atoms_in_the_cell": {"Al": 6, "Ge": 11, "O": 67, "Si": 18}, "structure": {"method": "A learned potential's quench, last relaxed in r²SCAN+rVV10 by our DFT code.", "cubic_cell_side_angstrom": 11.273, "positions_angstrom": {"Al": [[10.76, 5.52, 9.65], [7.49, 1.49, 2.02], [3.11, 5.15, 2.87], [11.25, 2.45, 10.38], [1.06, 7.19, 3.99], [2.88, 10.78, 3.03]], "Ge": [[4.06, 8.18, 3.12], [7.76, 4.52, 9.4], [2.46, 9.32, 0.2], [1.65, 4.74, 5.76], [11.06, 10.3, 7.34], [1.82, 1.13, 7.92], [7.67, 4.77, 1.27], [6.53, 6.79, 4.95], [0.88, 0.75, 5.07], [11.17, 6.94, 6.91], [10.86, 1.23, 2.23]], "O": [[10.21, 6.92, 10.51], [9.99, 10.68, 8.65], [9.24, 9.71, 3.46], [5.32, 2.82, 4.24], [5.52, 10.39, 10.13], [0.98, 8.6, 10.99], [7.37, 4.03, 11.04], [4.48, 10.04, 3.51], [7.02, 1.96, 6.11], [11.17, 6.07, 3.46], [9.76, 1.6, 10.27], [6.38, 8.1, 10.96], [5.0, 7.52, 4.48], [7.13, 8.87, 2.11], [3.71, 8.57, 10.55], [6.65, 5.08, 4.59], [0.24, 1.75, 3.76], [10.35, 8.36, 1.5], [11.23, 10.79, 2.13], [7.02, 6.05, 9.06], [4.8, 4.93, 2.75], [9.52, 4.25, 4.1], [2.42, 4.42, 4.29], [4.66, 2.97, 6.7], [9.47, 4.48, 9.21], [9.83, 6.2, 6.07], [6.85, 9.8, 4.61], [9.12, 1.65, 7.69], [2.49, 4.55, 1.36], [10.87, 8.62, 6.96], [5.35, 8.04, 8.61], [4.8, 7.73, 1.65], [9.23, 1.71, 2.07], [8.72, 3.92, 6.48], [2.28, 11.0, 11.06], [0.37, 4.23, 10.73], [6.55, 0.65, 3.2], [6.88, 6.26, 1.54], [6.79, 7.1, 6.63], [7.93, 7.47, 4.16], [0.43, 8.76, 3.76], [1.41, 10.69, 7.87], [0.41, 6.1, 8.31], [1.28, 6.6, 5.72], [9.27, 5.24, 1.67], [0.87, 2.09, 8.98], [10.8, 11.2, 5.85], [7.64, 0.31, 9.34], [2.05, 10.9, 4.51], [2.57, 4.48, 7.18], [1.69, 1.75, 6.27], [2.71, 6.96, 3.29], [4.91, 5.58, 7.5], [3.45, 1.2, 8.52], [2.85, 0.93, 2.08], [5.46, 1.7, 10.07], [7.09, 3.28, 8.37], [4.07, 3.72, 9.16], [0.66, 1.69, 0.72], [3.02, 2.21, 10.99], [0.07, 3.93, 2.04], [2.72, 9.31, 2.0], [0.08, 4.06, 6.0], [0.74, 6.34, 0.95], [5.05, 0.52, 5.36], [6.99, 0.71, 0.59], [7.01, 3.48, 2.38]], "Si": [[5.9, 4.11, 3.52], [5.24, 8.81, 10.03], [9.16, 0.75, 9.04], [6.36, 7.74, 1.24], [4.0, 2.19, 9.69], [6.43, 0.45, 10.4], [5.78, 10.93, 4.18], [4.1, 4.19, 7.61], [5.48, 2.07, 5.66], [8.0, 2.67, 7.17], [7.82, 8.98, 3.58], [10.31, 4.89, 2.86], [0.99, 4.74, 0.93], [2.27, 1.12, 0.61], [6.0, 6.69, 7.97], [9.87, 4.62, 5.65], [10.65, 9.38, 2.74], [11.15, 7.58, 0.34]]}}, "density": {"method": "The volume that VASP's r²SCAN+rVV10 gave after the learned potential's quench.", "known_error": "It was 4% from the measured density (root mean square) in 45 oxide glasses and dense films.", "g_per_cm3": 2.94}, "thermal_conductivity": {"method": "Calculated by the harmonic theory of Allen and Feldman, in r²SCAN+rVV10 without spin, by our plane-wave PAW DFT code. That relaxed the cell's atoms again at its volume, to 0.003 eV/Å, and found its force constants by perturbation theory, at 500 eV and Γ. They were interpolated to 4×4×4 wavevectors, with the long-ranged forces of the Born charges. A mode's diffusivity sums its couplings to the others by the heat flux, and we gave that sum's delta function a Gaussian's standard deviation of 1.4 meV, which is four spacings of the lower half of the modes. The modes have Bose–Einstein statistics, and the structure is frozen at every temperature. Anharmonicity, the long free paths of sound waves, any electrons' heat and a film's interfaces are left out.", "known_error": "It usually reads low, and it failed its check on films. For about 55 bulk oxide glasses at room temperature, it gave a median 0.8 of the measured value, and 0.65 to 1.1 for eight in ten. About a quarter of those were measured as diffusivities, which we multiplied by our own heat capacities. For 19 oxide and nitride films the median was 0.8 too, but that range was 0.5 to 1.6, and it predicted the changes between one laboratory's films no better than assuming none. In–Zn and In–Ga–Zn oxides read 0.45 to 0.75, and no oxide of Hf or Zr could be checked. Other temperatures are nearly unchecked, and the cold values can be much lower still, as Si₃N₄'s was at 100 K.", "at_300_k_w_per_m_k": 0.752, "along_x_y_and_z_at_300_k_w_per_m_k": [0.763, 0.704, 0.788], "by_temperature_w_per_m_k": {"100 K": 0.408, "150 K": 0.548, "200 K": 0.64, "250 K": 0.704, "300 K": 0.752, "400 K": 0.816, "500 K": 0.857, "600 K": 0.883}}, "dielectric_response": {"method": "Perturbation theory in r²SCAN+rVV10 by our DFT code, on a shifted 2×2×2 mesh, with the ions' part from the harmonic modes at Γ. One soft mode can dominate that part in a cell.", "known_error": "These weren't themselves checked against measurements. In 356 oxide cells both constants were a median 2% above those of a method in VASP, whose static constant erred by about 25% against measured oxides. That one was 1.6 to 1.8 times too high for five of nine films with much La or Zr, and only 0.4 to 0.6 of the four highest measured constants, those of Nb₂O₅, SrTa₂O₆, LaLuO₃ and a bismuth borate.", "electronic_dielectric_constant": 2.45, "static_dielectric_constant": 5.25, "mean_born_charges_e": {"Al": 2.74, "Ge": 3.27, "O": -1.66, "Si": 3.26}}, "run_times": ["r²SCAN+rVV10 relaxation, perturbation theory with a field and Allen–Feldman sums in our DFT code (102 atoms): 499 s on 16 vCPUs (AMD EPYC)."]}